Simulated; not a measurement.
{"formula": "TeO2", "space_group": "P4_12_12", "property": "a dopant's or impurity's charge states, levels and formation energy", "of": {"defect": "Fe on Te's site"}, "series": ["Guests on Te's site in TeO2 (P4_12_12)", "Fe on Te's site in different crystals"], "results": {"r²SCAN": {"method": {"name": "r²SCAN supercell at one k-point, searched from several starting structures in PBEsol, corrected for its size, and set against HSE06's band edges", "program": "VASP 6.6.1 for the supercells and the alignment of the band edges, and our DFT code for the host's permittivities, gap in HSE06 and competing phases, with our own scripts for the search, the relaxations and the size correction", "known_error": "As it's run here, against 45 measured levels of 3d metals on a site (19 in Si or Ge), this method was 0.21 eV off on average, or 17% of the gap (101% at worst), and mostly too high, where guessing mid-gap is 24% off. Any that it didn't find in the gap (8) count as at its edge. That missed our pass mark, since it often mistook the change from one guest to another. As it's run here, 30 levels of 3d metals were 0.19 eV from measured ones on average, or 22% of their mean depth, and mostly too high. Any that it didn't find in the gap (1) count as at its edge. The tests of the method as it's run here weren't blind: the calculation, and our rules for which values count, were refined after results on those cases had been seen, though nothing was fitted to them. With earlier builds and no larger supercell, a blind test passed our mark on 28 levels of Ti to Cu, nearly all in tetrahedral semiconductors, whose depths were 0.18 eV from measured ones on average (21% of the mean depth), though both in gaps of over 3.5 eV were 0.8 eV too high. Formation energies were checked only for 8 interstitial 3d metals in Si, and were 0.43 eV (16%) from measured ones on average, and mostly too low.", "formation_energies": "They are VASP's, and aren't shifted to our DFT code's, since no repeat in that code gave one. Only one of the host's elements is set by our DFT code's formation energy of the host. VASP's PAW files here are lighter, and on 247 binary compounds such files' formation energies differed from our DFT code's by 2% on average, but by up to 0.6 eV an ion in oxides."}, "values": {"stable_charges": null, "transition_levels": null, "formation_energy_with_fermi_level_at_valence_band_top_eV": null, "formation_energy_with_fermi_level_in_mid_gap_eV": null}}, "HSE06": {"method": {"name": "HSE06 supercell at one k-point, with the atoms relaxed from where r²SCAN left them after a search in PBEsol, and corrected for its size", "program": "Our DFT code, after the semilocal runs in VASP 6.6.1, with our own scripts for the search, the relaxations and the size correction", "known_error": "As it's run here, against 45 measured levels of 3d metals on a site (19 in Si or Ge), this method was 0.18 eV off on average, or 16% of the gap (101% at worst), where guessing mid-gap is 24% off. Any that it didn't find in the gap (7) count as at its edge. That missed our pass mark, since it often mistook the change from one guest to another. As it's run here, 30 levels of 3d metals were 0.18 eV from measured ones on average, or 21% of their mean depth. Any that it didn't find in the gap (5) count as at its edge. The tests of the method as it's run here weren't blind: the calculation, and our rules for which values count, were refined after results on those cases had been seen, though nothing was fitted to them."}, "values": {"stable_charges": null, "transition_levels": null}}, "DD-RSH-CAM": {"method": {"name": "DD-RSH-CAM supercell at one k-point, with the atoms relaxed from where r²SCAN left them after a search in PBEsol, and corrected for its size", "program": "Our DFT code, after the semilocal runs in VASP 6.6.1, with our own scripts for the search, the relaxations and the size correction", "known_error": "As it's run here, against 42 measured levels of 3d metals on a site (19 in Si or Ge), this method was 0.23 eV off on average, or 19% of the gap (89% at worst), where guessing mid-gap is 24% off. Any that it didn't find in the gap (7) count as at its edge. That missed our pass mark, since it often mistook the change from one guest to another. It gave no value for 3 more. As it's run here, 27 levels of 3d metals were 0.44 eV from measured ones on average, or 51% of their mean depth. We count that as a miss. Any that it didn't find in the gap (7) count as at its edge. It gave no value for 3 more, which may be the harder ones. The tests of the method as it's run here weren't blind: the calculation, and our rules for which values count, were refined after results on those cases had been seen, though nothing was fitted to them."}, "values": {"stable_charges": null, "transition_levels": null}}}, "explaining_quantities": {"about": "These are for the first supercell, and the charges that came out stable, except those whose energy is only an estimate. Each functional relaxes from the last one's structure, and stops once it's predicted to gain under 8 meV more (16 in r²SCAN, after its first step), so distances may be a few hundredths of an Å off its own minimum, or still the last one's. One k-point can split bonds that should be equal, by as much as 6% for a soft centre in a narrow gap, and so a splitting of that size doesn't show a real distortion. A guest's move off its site may be false too. Orbitals are Kohn–Sham ones at the supercell's one k-point, which misses the band edges, and count from that functional's own valence-band top with no correction for the cell's charge, so they aren't transition levels. The nearest atoms needn't all be bonded.", "host_band_edges_on_r²SCAN's_structure_with_the_mean_potentials_aligned": {"r²SCAN": {"valence_band_top_eV": 0.0, "conduction_band_bottom_eV": 3.41}, "HSE06": {"valence_band_top_eV": -0.56, "conduction_band_bottom_eV": 3.61}}, "r²SCAN": {"moments_and_shares": "within VASP's atomic spheres", "nearest_atoms_of_the_replaced_atom_Å": {"O": [1.88, 1.88, 2.12, 2.12]}, "by_charge": {"+5": {"is_settled": false, "nearest_atoms_Å": {"O": [1.68, 1.74, 1.85, 1.93, 1.93]}, "guest_off_its_site_Å": 1.01, "largest_move_of_a_host_atom_Å": 1.23, "the_cell's_moment_μB": 1, "moment_on_the_guest_μB": 2.04, "highest_filled_orbital": {"eV": 0.56, "percent_on_the_guest": 46}, "lowest_empty_orbital": {"eV": 1.03, "percent_on_the_guest": 5}}, "+1": {"is_settled": false, "nearest_atoms_Å": {"O": [1.66, 1.66, 1.83, 1.83]}, "guest_off_its_site_Å": 0.32, "largest_move_of_a_host_atom_Å": 0.44, "the_cell's_moment_μB": 3, "moment_on_the_guest_μB": 2.34, "highest_filled_orbital": {"eV": -0.02, "percent_on_the_guest": 1}, "lowest_empty_orbital": {"eV": 0.76, "percent_on_the_guest": 49}}, "0": {"is_settled": false, "nearest_atoms_Å": {"O": [1.75, 1.75, 1.87, 1.87]}, "guest_off_its_site_Å": 0.48, "largest_move_of_a_host_atom_Å": 0.31, "the_cell's_moment_μB": 4, "moment_on_the_guest_μB": 3.23, "highest_filled_orbital": {"eV": 0.08}, "lowest_empty_orbital": {"eV": 1.01, "percent_on_the_guest": 45}}, "-1": {"is_settled": false, "nearest_atoms_Å": {"O": [1.83, 1.83, 1.96, 1.96]}, "guest_off_its_site_Å": 0.38, "largest_move_of_a_host_atom_Å": 0.29, "the_cell's_moment_μB": 5, "moment_on_the_guest_μB": 3.99, "highest_filled_orbital": {"eV": 0.2, "percent_on_the_guest": 22}, "lowest_empty_orbital": {"eV": 2.02, "percent_on_the_guest": 87}}, "-2": {"is_settled": false, "nearest_atoms_Å": {"O": [1.91, 1.91, 2.01, 2.01]}, "guest_off_its_site_Å": 0.5, "largest_move_of_a_host_atom_Å": 0.33, "the_cell's_moment_μB": 4, "moment_on_the_guest_μB": 3.57, "highest_filled_orbital": {"eV": 2.12, "percent_on_the_guest": 92}, "lowest_empty_orbital": {"eV": 3.38, "percent_on_the_guest": 6}}}}}, "structure": {"host": {"relaxed_in": "r²SCAN", "relaxed_by": "our DFT code", "cell": {"a": 4.844, "c": 7.703}, "sites": [["Te", "4a", 0.0299, 0.0299, 0], ["O", "8b", 0.1388, 0.2619, 0.1841]], "starting_structure": "a measured one from the Crystallography Open Database"}, "defect_in_r²SCAN": {"supercell_vectors_Å": [[-9.689, 0.0, 0.0], [0.0, -9.689, 0.0], [-4.844, -4.844, 7.703]], "the_16_nearest_atoms_from_the_guest_by_charge_Å": {"+5, not settled": [["O", 0.62, 1.27, -0.9], ["O", 1.39, -1.02, 0.26], ["O", -0.8, -0.79, -1.46], ["O", -1.37, 0.94, 0.97], ["O", -0.24, 0.97, 1.65], ["Te", -0.29, 0.12, -3.1], ["O", -1.46, -2.72, 0.44], ["Te", 2.24, -2.35, -0.93], ["Te", 2.27, 2.67, -1.09], ["Te", -2.7, -2.35, -0.95], ["O", 0.8, -1.47, -3.46], ["O", -1.76, -0.43, 3.4], ["O", 3.29, 2.01, 0.31], ["O", 0.94, -3.79, -0.46], ["O", -3.57, -0.93, 1.39], ["O", -3.75, 1.11, -0.55]], "+1, not settled": [["O", 0.38, 0.86, 1.37], ["O", 0.86, 0.38, -1.37], ["O", -1.51, 0.93, -0.47], ["O", 0.93, -1.51, 0.47], ["O", -0.99, -1.69, -2.42], ["O", -1.69, -0.99, 2.42], ["Te", 1.75, -2.57, 1.85], ["Te", -2.57, 1.75, -1.85], ["Te", 2.03, 2.3, 1.96], ["Te", 2.3, 2.03, -1.96], ["O", 1.39, 3.33, 0.53], ["O", 3.33, 1.4, -0.53], ["Te", -0.54, -0.46, 3.8], ["Te", -0.46, -0.54, -3.8], ["O", -1.56, -3.53, -0.49], ["O", -3.53, -1.56, 0.49]], "0, not settled": [["O", 0.22, 0.76, 1.57], ["O", 0.76, 0.22, -1.57], ["O", -1.54, 0.97, -0.44], ["O", 0.97, -1.54, 0.44], ["O", -1.13, -1.82, -2.46], ["O", -1.83, -1.13, 2.46], ["Te", 1.82, 2.1, 1.98], ["Te", 2.1, 1.82, -1.98], ["O", 1.21, 3.17, 0.55], ["O", 3.17, 1.21, -0.55], ["Te", 1.67, -2.65, 1.83], ["Te", -2.65, 1.67, -1.83], ["Te", -0.6, -0.66, -3.83], ["Te", -0.66, -0.6, 3.83], ["O", -1.67, -3.62, -0.5], ["O", -3.62, -1.67, 0.5]], "-1, not settled": [["O", 0.37, 0.91, 1.54], ["O", 0.91, 0.37, -1.54], ["O", -1.59, 1.04, -0.48], ["O", 1.04, -1.59, 0.49], ["O", -1.04, -1.72, -2.44], ["O", -1.72, -1.04, 2.45], ["Te", 1.85, 2.13, 1.96], ["Te", 2.13, 1.85, -1.96], ["O", 3.27, 1.3, -0.55], ["O", 1.3, 3.27, 0.55], ["Te", 1.75, -2.66, 1.85], ["Te", -2.66, 1.75, -1.85], ["O", -1.56, -3.53, -0.5], ["O", -3.53, -1.56, 0.5], ["Te", -0.54, -0.53, -3.83], ["Te", -0.54, -0.54, 3.84]], "-2, not settled": [["O", 0.13, 0.8, 1.74], ["O", 0.8, 0.13, -1.74], ["O", -1.61, 1.1, -0.51], ["O", 1.1, -1.61, 0.51], ["Te", 1.64, 1.96, 1.99], ["Te", 1.96, 1.64, -1.98], ["O", -1.14, -1.86, -2.52], ["O", -1.86, -1.14, 2.53], ["O", 3.14, 1.12, -0.58], ["O", 1.12, 3.14, 0.59], ["Te", 1.7, -2.73, 1.86], ["Te", -2.73, 1.7, -1.86], ["Te", -0.65, -0.63, -3.88], ["Te", -0.63, -0.65, 3.88], ["O", -1.64, -3.61, -0.52], ["O", -3.61, -1.64, 0.52]]}}}, "notes": {"on all the methods": ["Charges from +5 to −4 were calculated, in a supercell of 48 atoms whose images lie 9.7 Å apart. There, at one mean-value k-point, away from Γ, VASP relaxed 68 defect structures with PBEsol, and then, with r²SCAN, the best at each charge that the defect held. A relaxation stops, often at its first step in the second functional, once it is predicted to gain under 4 meV more in the first or 8 meV in the second (16 after its first step), and that gain is counted. One that runs out of steps may have up to 50 meV left. The size correction (after Kumagai and Oba) uses a static permittivity of 19 to 24 by axis.", "Every value leaves out spin–orbit coupling, which in r²SCAN narrows the host's gap by 0.09 eV (3%).", "The host was relaxed with its symmetry kept. On a coarser k-mesh that both codes took, VASP's gap with the supercell's PAW files differs from our DFT code's in HSE06 by +0.014 eV (+0.3%), and in DD-RSH-CAM by −0.061 eV (−1.2%). The conduction-band bottom is set by our DFT code's gap, so depths below it from VASP's cells would change by as much against VASP's own.", "DD-RSH-CAM's share of exact exchange comes from the electronic permittivity in r²SCAN, and wasn't made self-consistent. Fitted to the screening in the random-phase approximation on r²SCAN's bands, its inverse range is 1.34 Å⁻¹.", "The search can miss a lower structure. In the quickest 59 settled defects of a random sample, twelve further random starting structures at each charge that they held lowered the least energy at some Fermi level by over 0.1 eV in 8, in r²SCAN's first supercell, and by up to 1.3 eV (26% of that gap). This record's search had no such random structures.", "To scale any error here, 0.1 eV is 2.4% of this crystal's gap in HSE06. The tests and other runs of ours that the methods' notes cite mostly used earlier builds of the programs."], "on r²SCAN": ["The band edges are HSE06's, by our DFT code, 4.2 eV apart, with the top placed by VASP. Aligned by the mean electrostatic potential, HSE06's valence-band top lies 0.56 eV below r²SCAN's, and its conduction-band bottom 0.20 eV above r²SCAN's, whose gap is 3.41 eV with the supercell's settings. Unless it is said below, a deep level stays put while those edges move, so its depth changes by that edge's shift.", "The defect's levels aren't settled, since at a charge of +4 a rearrangement reached the far half of the cell. Started from the same rearrangement, the perfect supercell gains nothing that matters in PBEsol, so the rearrangement is the defect's own, and reaches too far for this cell.", "The study goes on without counting those runs of the defect, so none of the numbers below is settled. As the Fermi level rises through the gap, the defect's charge goes from +5 to +1, then 0, then −1, then −2. (+5/+1) lies 0.34 eV above the valence-band top and 3.83 eV below the conduction-band bottom. It takes more than one electron at once (negative U), and there the charge +4 lies 1.17 eV higher, +3 lies 0.65 eV higher and +2 lies 1.11 eV higher. (+1/0) lies 0.74 eV above the valence-band top and 3.43 eV below the conduction-band bottom. (0/−1) lies 0.98 eV above the valence-band top and 3.18 eV below the conduction-band bottom. (−1/−2) lies 2.65 eV above the valence-band top and 1.51 eV below the conduction-band bottom.", "At a charge of −2, with four unpaired electrons and 92% of the atoms' spin on one Fe, it has 4 O at 1.91 to 2.01 Å, where Te had 4 O at 1.88 to 2.13 Å, and lies 0.5 Å off the site. At a charge of −1, with five unpaired electrons and 84% of the atoms' spin on one Fe, it has 4 O at 1.83 to 1.96 Å, where Te had 4 O at 1.88 to 2.13 Å, and lies 0.4 Å off the site. At a charge of 0, with four unpaired electrons and 84% of the atoms' spin on one Fe, it has 4 O at 1.75 to 1.87 Å, where Te had 4 O at 1.88 to 2.13 Å, and lies 0.5 Å off the site. At a charge of +1, with three unpaired electrons and 82% of the atoms' spin on one Fe, it has 4 O at 1.66 to 1.83 Å, where Te had 4 O at 1.88 to 2.13 Å, and lies 0.3 Å off the site. At a charge of +5, with one unpaired electron and 56% of the atoms' spin on one Fe, it has 5 O at 1.68 to 1.93 Å, where Te had 4 O at 1.88 to 2.13 Å, and lies 1.0 Å off the site, and 3 O atoms have moved 1.0 to 1.2 Å off their sites, and two O have formed a bond of 1.32 Å.", "Formation energy, not settled: 1.23 eV with the Fermi level in mid-gap (0.24 eV at the valence-band top and −2.36 eV at the conduction-band bottom), under the conditions of growth that favour the defect most, with chemical potentials, counted from the elements at 0 K, of −2.40 eV for Fe and −0.72 eV for Te, in equilibrium with solid Fe₂TeO₆ from the Materials Project. Where the energy is below zero, the defect would form until it had moved the Fermi level.", "At a charge of −2 the defect can capture a hole from the valence-band top, which frees 2.65 eV. Its luminescence isn't settled, since its levels aren't, so these numbers are only for information. The atoms then move, by 3.5 amu^½ Å in mass-weighted distance, and give 0.84 eV to phonons, so the emission peaks at 1.82 eV. Of that relaxation, 0.25 eV is the correction for the cell's size, mostly for the ions' polarisation beyond it. The motion and its forces are only those within the cell. By the forces that set off that motion, the phonons' mean energy is 51 meV, and so the Huang–Rhys factor is 16. That makes the band 0.49 eV wide at half its height in the cold, and 0.56 eV at 300 K. The two states' parabolas cross 0.99 eV up, which is the classical barrier to capture without light. Any error in HSE06's gap passes into these energies.", "At a charge of +5 and +4 at least one starting structure didn't settle, or moved atoms too far out for this cell, and is left out. Where Fe has a partly filled d or f shell, its levels are less sure, since r²SCAN misplaces such a shell. At a charge of +2 a state with four unpaired electrons lay lowest in PBEsol, but had some of its charge in a band. So the one that was kept, with no unpaired electrons, may be an excited state, and that charge more stable than it seems. At a charge of +5 the correction for the cell's size is −0.5 eV. It takes the charge as a point, and hasn't been tested here at so high a charge, so what rests on that state is less sure than usual. The search stops at a charge of +5, though the defect may have more electrons to lose. So a level may be missing, and the formation energy too high where the Fermi level is low. Runs beyond it were made, but some didn't settle or moved atoms too far out for this cell.", "These further numbers aren't settled. Another state at a charge of +4 isn't counted, since a rearrangement reached the far half of the cell. If it is counted, then by r²SCAN's own states, at +5, +4, +3, +2, +1, 0, −1, −2, −3 and −4, (+4/+1) lies 0.49 eV above the valence-band top.", "The chemical potentials rest on energies at 0 K in r²SCAN, by our DFT code, of the elements, the host and any competing phases, each relaxed within its symmetry and searched for lower magnetic states in small cells. Those phases were picked from lists of known and predicted crystals by earlier calculations and learned potentials' estimates, so one may have been missed. Unmeasured cells that seem to be only the host with a little of the guest weren't counted.", "The formation energy depends only on the difference between the two chemical potentials, and other pairs may give the same.", "Only the nearest neighbours are listed, so longer bonds may be left out."], "on HSE06": ["The defect's levels aren't settled, since at a charge of +4 a rearrangement reached the far half of the cell. Started from the same rearrangement, the perfect supercell gains nothing that matters in PBEsol, so the rearrangement is the defect's own, and reaches too far for this cell. The study goes on without counting those runs of the defect, so none of the numbers below is settled.", "Our DFT code then relaxed the perfect cell and 15 of the defect's structures in HSE06, on the same lattice. The perfect cell's atoms moved by up to 0.02 Å, which gained 0.09 eV, and the defect's structures were given the same moves beforehand. The valence-band top and the gap of 4.20 eV are HSE06's by our DFT code for the crystal's own cell, whose atoms were relaxed likewise, but on a k-mesh and with its symmetry kept. That widened the gap by 0.03 eV.", "At each structure's end our DFT code searched for a lower electronic state, with the net spin free. The atoms were held in that search, so it can miss a state that is lower only once they have moved. At a charge of +3 the state that counts is that search's, with seven unpaired electrons, and lies 0.60 eV below the state with one unpaired electron from which the search began, which is part of its gain on relaxing. At a charge of +2 the state that counts is that search's, with two unpaired electrons, and lies 1.81 eV below the state with no net spin from which the search began, which is part of its gain on relaxing.", "Its levels in HSE06 aren't settled, since not every run finished soundly.", "Counting from the valence-band top, the study from r²SCAN's energies, in HSE06's gap of 4.17 eV on r²SCAN's structure, has (+5/+1) at 0.34 eV; (+1/0) at 0.74 eV; (0/−1) at 0.98 eV; (−1/−2) at 2.65 eV.", "These further numbers aren't settled. A state at a charge of +5 isn't counted, since in the hybrid even the atoms far from the defect moved a long way. Another state at a charge of +4 isn't counted, since a rearrangement reached the far half of the cell before the hybrid's own relaxation. Another state at a charge of +2 isn't counted, since a carrier is held only weakly or loosely, and a distortion that wasn't calculated might trap it. If they are counted, then by HSE06's own states, at +5, +4, +3, +2, +1, 0, −1, −2, −3 and −4, (+5/+3) lies 0.45 eV above the valence-band top, (+3/−1) lies 0.58 eV above the valence-band top, (−1/−2) lies 1.90 eV below the conduction-band bottom, the uncounted state at a charge of +4 misses being stable by 1.46 eV and the uncounted state at a charge of +2 misses being stable by 0.91 eV. The energy of so spread a hole depends on the cell. At its one k-point, the perfect crystal's highest filled level lies 0.16 eV below the valence-band top, and the hole gains up to 0.18 eV by exchange with itself."], "on DD-RSH-CAM": ["The defect's levels aren't settled, since at a charge of +4 a rearrangement reached the far half of the cell. Started from the same rearrangement, the perfect supercell gains nothing that matters in PBEsol, so the rearrangement is the defect's own, and reaches too far for this cell. The study goes on without counting those runs of the defect, so none of the numbers below is settled.", "Our DFT code then relaxed the perfect cell and 15 of the defect's structures in DD-RSH-CAM, on the same lattice. The perfect cell's atoms moved by up to 0.05 Å, which gained 0.74 eV, and the defect's structures were given the same moves beforehand. The valence-band top and the gap of 4.97 eV are DD-RSH-CAM's by our DFT code for the crystal's own cell, whose atoms were relaxed likewise, but on a k-mesh and with its symmetry kept. That widened the gap by 0.08 eV. DD-RSH-CAM's share of exact exchange falls from 100% at short range to 20% at long range, which is the inverse of the crystal's electronic permittivity, and is half way between at 0.4 Å.", "At each structure's end our DFT code searched for a lower electronic state, with the net spin free. The atoms were held in that search, so it can miss a state that is lower only once they have moved. At a charge of +3 the state that counts is that search's, with seven unpaired electrons, and lies 1.34 eV below the state with one unpaired electron from which the search began, which is part of its gain on relaxing.", "Its levels in DD-RSH-CAM aren't settled, since not every run finished soundly.", "Counting from the valence-band top, the study from r²SCAN's energies, in HSE06's gap of 4.2 eV, has (+5/+1) at 0.34 eV; (+1/0) at 0.74 eV; (0/−1) at 0.98 eV; (−1/−2) at 2.65 eV. That puts (+5/+1) 3.83 eV, (+1/0) 3.43 eV, (0/−1) 3.18 eV and (−1/−2) 1.51 eV below HSE06's conduction-band bottom.", "These further numbers aren't settled. A state at a charge of +5 isn't counted, since in the hybrid even the atoms far from the defect moved a long way. Another state at a charge of +4 isn't counted, since a rearrangement reached the far half of the cell before the hybrid's own relaxation. A state at a charge of +5 isn't counted, since another spin lies well below it, for which there is no sound result. If they are counted, then by DD-RSH-CAM's own states, at +5, +4, +3, +2, +1, 0, −1, −2, −3 and −4, (+5/+4) lies 0.54 eV above the valence-band top, (+4/−1) lies 1.08 eV above the valence-band top, (−1/−2) lies 1.91 eV below the conduction-band bottom, (−2/−3) lies 0.10 eV below the conduction-band bottom, the uncounted state at a charge of +4 misses being stable by 5.87 eV and the uncounted state at a charge of +5 misses being stable by 1.02 eV."]}, "run_times": ["HSE06 single point, with a search for lower states, in our DFT code (48 atoms): 451 s on 8 vCPUs (Intel Xeon).", "HSE06 relaxation, with a search for lower states, in our DFT code, 16 runs (48 atoms): 309 to 4,659 s each on 8 vCPUs (AMD EPYC, Intel Xeon).", "HSE06 band edges of the host in our DFT code (12 atoms): 13 s on 16 vCPUs (AMD EPYC).", "HSE06 relaxation of the host's own cell in our DFT code (12 atoms): 64 s on 8 vCPUs (Intel Xeon).", "HSE06 band edges of the host in our DFT code (12 atoms): 73 s on 8 vCPUs (Intel Xeon).", "DD-RSH-CAM single point, with a search for lower states, in our DFT code (48 atoms): 229 s on 8 vCPUs (AMD EPYC).", "DD-RSH-CAM relaxation, with a search for lower states, in our DFT code, 16 runs (48 atoms): 555 to 19,348 s each on 8 vCPUs (AMD EPYC, Intel Xeon).", "DD-RSH-CAM band edges of the host in our DFT code (12 atoms): 32 s on 16 vCPUs (AMD EPYC).", "DD-RSH-CAM relaxation of the host's own cell in our DFT code (12 atoms): 380 s on 8 vCPUs (Intel Xeon).", "DD-RSH-CAM band edges of the host in our DFT code (12 atoms): 66 s on 8 vCPUs (AMD EPYC)."]}